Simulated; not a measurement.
{"guest": "S", "face": "Al₃Ta(110)", "about": "S in place of Al, from the face inwards. That bears on whether it gathers at the face of a growing film of Al3Ta, or is buried in it. The face was cut from the crystal with a = 3.85, c = 8.55 Å, with Al outermost.", "method": "Plane-wave PAW DFT in VASP 6.6.1, with its usual datasets at 450 eV. rev-vdW-DF2 made the structures, from the proposals of the learned potential PET-MAD. RPBE, BEEF-vdW and r²SCAN+rVV10 are single points on those, with all lengths scaled to each one's own lattice. The face is an ideal one, in a small cell with no other defect, and energies are electronic unless they say otherwise. The slab is Al42Ta12, 10.8 Å thick with its lowest 18 atoms held, in a cell of 0.70 nm² by 24.4 Å. Its k-mesh is 3×3 for structures and 4×4 shifted for energies, which are extrapolated from a Gaussian smearing of 0.2 eV, and have a dipole correction. The slab's runs have no spin, and each state was tested for a magnet from one start in rev-vdW-DF2. Against rev-vdW-DF2's, lengths are +0.9% in RPBE, +0.2% in BEEF-vdW, -0.5% in r²SCAN+rVV10. The guest is counted from H2S less H2, in the gas, and the atom that it replaces from solid Al, which needn't be in equilibrium with this compound.", "search": "One Al atom was replaced in each of 4 of its planes, which belong to 2 unlike sublattices. Energies are compared within each. At each site, PET-MAD relaxed 32 starts up to 1.5 Å off the site, and DFT the lowest one or two that stayed within 2.4 Å of it and left the other atoms on theirs. Any structure in which whole planes of the film had slid was set aside, even if lower, since these values are for the unfaulted film. The guest may be lower between the atoms, on top of the face, or where a neighbour has filled the site, none of which is sought here, and nor is any barrier.", "known_errors": ["Our check against measurements, mostly quoted ones, had only lone atoms in pure metals, with no halogen and only two on a lattice site. It added the interstitials' zero-point energies. For the deepest H's energy against the enthalpy of solution in the bulk, in 14 cases (H), rev-vdW-DF2 was off by a mean 0.11 eV (24% of their mean size), and by 21% in the changes between them, which met our mark. The first figure is 42% in RPBE, 52% in BEEF-vdW and 23% in r²SCAN+rVV10. For the face's state against the deepest, beside the enthalpy of segregation, in 15 cases (C, S, Si and H), rev-vdW-DF2 was off by a mean 0.29 eV (23% of their mean size), and by 56% in the changes between them, which missed our mark. The first figure is 25% in RPBE, 25% in BEEF-vdW and 30% in r²SCAN+rVV10. Those on a lattice site were off by 0.70 eV (50%) and 0.75 eV (79%), against measurements that we had marked beforehand as weak.", "In random samples, the differences between a case's states and tops moved by a mean 0.01 eV (1% of their mean size) and at most 0.10 eV, in 174 cases, with two more k-points each way in rev-vdW-DF2. Lone atoms' formation energies then moved by a mean 0.01 eV (1% of their mean size) and at most 0.14 eV, in 171 cases. The Bader charges' grid wasn't tested.", "Our DFT code, a second code with its own datasets, differed on the energies between states and tops by a mean 0.02 eV (1% of their mean size) and at most 0.14 eV, in 122 cases, and in r²SCAN+rVV10 by a mean 0.02 eV (1% of their mean size) and at most 0.15 eV, in 122 cases. It didn't repeat the formation energies.", "On lattice sites, a larger slab moved those differences in rev-vdW-DF2 by a mean 0.11 eV (13% of their mean size) and at most 0.53 eV, in 18 cases, and the formation energies by a mean 0.09 eV (5% of their mean size) and at most 0.59 eV, in 20 cases.", "Between the atoms, a larger slab moved those differences in rev-vdW-DF2 by a mean 0.08 eV (4% of their mean size) and at most 0.37 eV, in 9 cases, and the formation energies by a mean 0.05 eV (4% of their mean size) and at most 0.20 eV, in 9 cases.", "With three times the starts, on the same potential, 1 of 119 states and 1 of 15 tops were new or over 0.05 eV lower."], "sites": [{"site_under_the_outermost_atoms_Å": 0.0, "sublattice": "A", "the_guest_lies": "in the site", "formation_energy_eV": {"rev-vdW-DF2": -0.33, "RPBE": 0.24, "BEEF-vdW": -0.09, "r²SCAN+rVV10": -0.14, "range": "0.57 eV, 285% of their mean size", "signs": "differ"}, "energy_over_that_at_5.3_Å_eV": {"rev-vdW-DF2": -1.75, "RPBE": -1.9, "BEEF-vdW": -1.95, "r²SCAN+rVV10": -2.1, "range": "0.35 eV, 18% of their mean size", "signs": "agree"}, "in_rev-vdW-DF2": {"move_off_the_site_Å": 0.07, "height_over_the_clean_face's_outermost_atoms_Å": -0.06, "nearest_neighbours_Å": {"Al": [2.58, 2.74, 2.77, 2.79, 2.8], "Ta": [2.79, 2.8]}, "bader_charge_e": -1.3, "largest_move_of_a_film_atom_Å": 0.07, "it_and_its_neighbours_Å": "S 0.00 0.00 -0.06; Al -0.01 -0.02 -2.64; Al 0.01 2.74 -0.04; Al 2.19 1.35 -1.08; Ta -2.11 1.34 -1.29; Al -0.01 -2.79 -0.04; Ta 2.10 -1.39 -1.28; Al -2.21 -1.40 -1.08"}}, {"site_under_the_outermost_atoms_Å": 1.1, "sublattice": "B", "the_guest_lies": "beside or over the vacancy, rather than in it", "formation_energy_eV": {"rev-vdW-DF2": 0.46, "RPBE": 1.06, "BEEF-vdW": 0.75, "r²SCAN+rVV10": 0.72, "range": "0.60 eV, 80% of their mean size", "signs": "agree"}, "energy_over_that_at_4.0_Å_eV": {"rev-vdW-DF2": -0.74, "RPBE": -0.86, "BEEF-vdW": -0.87, "r²SCAN+rVV10": -0.92, "range": "0.18 eV, 21% of their mean size", "signs": "agree"}, "in_rev-vdW-DF2": {"move_off_the_site_Å": 1.12, "height_over_the_clean_face's_outermost_atoms_Å": 0.07, "nearest_neighbours_Å": {"Al": [2.6, 2.61, 2.61, 2.61], "Ta": [2.89, 2.9]}, "bader_charge_e": -1.38, "largest_move_of_a_film_atom_Å": 0.14, "it_and_its_neighbours_Å": "S 0.00 0.00 0.07; Al 2.21 -1.37 0.00; Al -2.22 -1.37 0.00; Al 2.21 1.37 0.00; Al -2.22 1.38 0.00; Ta 0.00 -2.59 -1.23; Ta 0.00 2.59 -1.23"}}, {"site_under_the_outermost_atoms_Å": 4.0, "sublattice": "B", "the_guest_lies": "in the site", "formation_energy_eV": {"rev-vdW-DF2": 1.2, "RPBE": 1.92, "BEEF-vdW": 1.62, "r²SCAN+rVV10": 1.64, "range": "0.72 eV, 45% of their mean size", "signs": "agree"}, "in_rev-vdW-DF2": {"move_off_the_site_Å": 0.0, "height_over_the_clean_face's_outermost_atoms_Å": -3.97, "nearest_neighbours_Å": {"Ta": [2.48, 2.58, 2.63, 2.63], "Al": [2.91, 2.91, 2.91, 2.91, 2.94, 2.94, 2.94, 2.94]}, "bader_charge_e": -1.28, "largest_move_of_a_film_atom_Å": 0.23, "it_and_its_neighbours_Å": "S 0.00 0.00 -3.97; Ta 0.00 0.00 -1.49; Ta 0.00 0.00 -6.55; Ta 0.00 -2.63 -3.99; Ta 0.00 2.63 -3.99; Al 2.21 -1.37 -2.66; Al 2.21 1.37 -2.66; Al -2.21 -1.37 -2.66; Al -2.21 1.37 -2.66; Al 2.20 -1.37 -5.35; Al 2.20 1.37 -5.35; Al -2.20 -1.37 -5.35; Al -2.20 1.37 -5.35"}}, {"site_under_the_outermost_atoms_Å": 5.3, "sublattice": "A", "the_guest_lies": "in the site", "formation_energy_eV": {"rev-vdW-DF2": 1.42, "RPBE": 2.14, "BEEF-vdW": 1.86, "r²SCAN+rVV10": 1.96, "range": "0.72 eV, 39% of their mean size", "signs": "agree"}, "in_rev-vdW-DF2": {"move_off_the_site_Å": 0.01, "height_over_the_clean_face's_outermost_atoms_Å": -5.32, "nearest_neighbours_Å": {"Al": [2.74, 2.75, 2.75, 2.75, 2.96, 2.96, 2.97, 2.97], "Ta": [2.79, 2.79, 2.79, 2.79]}, "bader_charge_e": -1.24, "largest_move_of_a_film_atom_Å": 0.09, "it_and_its_neighbours_Å": "S 0.00 0.00 -5.32; Al 0.00 0.00 -8.07; Al 0.00 0.00 -2.58; Al 0.00 2.75 -5.34; Al 0.00 -2.75 -5.34; Ta 2.10 1.31 -6.62; Ta -2.10 -1.31 -6.62; Ta -2.10 1.31 -4.02; Ta 2.10 -1.31 -4.02; Al -2.21 -1.40 -3.93; Al 2.21 1.40 -3.93; Al -2.21 1.40 -6.73; Al 2.21 -1.40 -6.73"}}], "run_times": ["rev-vdW-DF2 single points on a crystal at several volumes in VASP, 2 runs (1 to 4 atoms): 364 to 444 s each on 16 vCPUs (AMD EPYC).", "RPBE single points on a crystal at several volumes in VASP, 2 runs (1 to 4 atoms): 19 to 73 s each on 16 vCPUs (AMD EPYC).", "BEEF-vdW single points on a crystal at several volumes in VASP, 2 runs (1 to 4 atoms): 347 to 571 s each on 16 vCPUs (AMD EPYC).", "r²SCAN+rVV10 single points on a crystal at several volumes in VASP, 2 runs (1 to 4 atoms): 100 to 232 s each on 16 vCPUs (AMD EPYC).", "a search with the learned potential PET-MAD, 5 runs (54 atoms): 34 to 57 s each on 16 vCPUs (AMD EPYC, Intel Xeon).", "rev-vdW-DF2 relaxation of a slab in VASP, with the learned potential PET-MAD choosing the steps, 7 runs (54 atoms): 358 to 581 s each on 16 vCPUs (AMD EPYC, Intel Xeon).", "rev-vdW-DF2 single point on a slab in VASP, with Bader's charges by critic2, 6 runs (54 atoms): 299 to 443 s each on 16 vCPUs (AMD EPYC, Intel Xeon).", "RPBE, BEEF-vdW and r²SCAN+rVV10 single points on a slab in VASP, 5 runs (54 atoms): 1,172 to 1,588 s each on 16 vCPUs (AMD EPYC, Intel Xeon).", "rev-vdW-DF2 test for spin in VASP, 5 runs (54 atoms): 734 to 1,140 s each on 16 vCPUs (AMD EPYC).", "rev-vdW-DF2 relaxation of a molecule, and its single points in four functionals, in VASP, 2 runs (2 to 3 atoms): 132 to 206 s each on 16 vCPUs (AMD EPYC)."]}